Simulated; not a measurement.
{"formula": "BaCu2SiTe4", "space_group": "I222", "property": "band gap", "method": {"name": "HSE06, without phonons or spin–orbit coupling, but for the values that name the coupling", "program": "dft", "known_error": "In our tests on 80 compounds of Cu or Ag, HSE06 missed the measured gap by 0.35 eV on average, and was usually too narrow."}, "notes": ["The change that spin–orbit coupling makes to the gap is from HSE06 made self-consistent with it.", "Coordinates of k are in the reciprocal axes of the conventional cell.", "The remaining notes are on the crystal's structure and ground state.", "The ground state's two gaps alone don't show whether spin–orbit coupling has inverted the bands.", "r²SCAN+rVV10 puts Cu's and Ag's filled d levels too high, so such a compound's gap is typically 0.6 to 1.1 eV too narrow, and can close."], "structure": {"cell": {"a": 6.984, "b": 8.055, "c": 8.692}, "sites": [["Ba", "2a", 0, 0, 0], ["Cu", "4j", 0, 0.5, 0.1469], ["Si", "2c", 0, 0, 0.5], ["Te", "8k", 0.2126, 0.1805, 0.6657]], "relaxed_in": "r²SCAN+rVV10", "starting_structure": "a calculated one from the Alexandria database"}, "values": {"band_gap_eV": 0.55, "gap_type": "direct", "valence_top_at": "zone-boundary point k = (0, 0, 1)", "conduction_bottom_at": "zone-boundary point k = (0, 0, 1)", "least_direct_gap_eV": 0.55, "band_gap_with_spin_orbit_eV": 0.58, "least_direct_gap_with_spin_orbit_eV": 0.58}, "ground_state": {"method": "r²SCAN+rVV10", "program": "dft", "energy_above_hull_meV_per_atom": 84, "band_gap_eV": 0.0, "band_gap_with_spin_orbit_eV": 0.07, "magnetic_order": "none"}, "notes_on_the_results": {"notes": ["The structure was relaxed as a metal's, since r²SCAN+rVV10 leaves it no gap."]}, "run_times": {"this_property": ["HSE06 single point, 3 runs (8 atoms): from 19 s to 30 s (both of those: 4×4×4 k-mesh) on 16 vCPUs (Intel Xeon), summing to 70 s.", "HSE06 single point with band energies, 3 runs (8 atoms): from 21 s (45 k-points, bands at 1 k-point) to 38 s (45 k-points, bands at 4 k-points) on 16 vCPUs (Intel Xeon), summing to 96 s.", "HSE06+SOC single point with band energies, 2 runs (8 atoms, 45 k-points): 2.6 min (bands at 2 k-points) and 4.6 min (bands at 4 k-points) on 32 vCPUs (Intel Xeon).", "Together these used 4.6 vCPU-hours."]}}